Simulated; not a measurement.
{"formula": "Eu3Rh8B6", "space_group": "Fmmm", "property": "optical response and colour of a metal", "method": {"name": "r²SCAN", "program": "dft", "known_error": "In our tests on 21 metals, its reflectance near 633 nm missed the measured one by 4 percentage points in the median, but by 19 to 28 in copper, TiN and AuAl₂, and in an earlier test by 38 in VN."}, "notes": ["The spectrum is that of independent particles, without local fields or spin–orbit coupling. The free electrons' damping isn't calculated, but taken as 0.1 eV. The transitions between bands are smeared by 0.1 eV, and their lifetimes, which would smooth peaks and dips, are left out.", "A reflectance is a flat surface's at normal incidence, and the colour is that of its mirror reflection in daylight. They and ε are means over polarisations. The film is free-standing and has that mean ε, and the sunlight is AM1.5G. The sphere is far smaller than the wavelength, and a value for a range is a mean over photon energy.", "These are the figures of the magnetic order that is given, and can change much with that order. The plasma energy and colour can be far off if the moments are false. r²SCAN misplaces the f levels of Eu, so the transitions from or to them are unreliable.", "The lowest plasmon is taken as the first energy at which ε₁ rises through zero with an ε₂ under 2, or under 5 if that zero is sharp. The strongest peak of energy loss can lie far higher. Over 8 eV ε₁ often grazes zero, so the plasmon can be many eV wide, and another zero could have counted. Its energy hasn't been tested against measurement.", "The remaining notes are on the crystal's structure and ground state.", "r²SCAN puts Eu's filled 4f levels too high, which narrows the gap of a compound of divalent Eu or closes it, and its volume can be 5% too small. It also binds trivalent Eu too weakly, by about 0.6 eV for each Eu atom beyond its usual error, in our test against measurement.", "r²SCAN can choose the wrong magnetic order in a metal."], "structure": {"cell": {"a": 5.534, "b": 9.857, "c": 17.089}, "sites": [["Eu", "4a", 0, 0, 0], ["Eu", "8i", 0, 0, 0.1815], ["Rh", "8f", 0.25, 0.25, 0.25], ["Rh", "8i", 0, 0, 0.4131], ["Rh", "16j", 0.25, 0.25, 0.0848], ["B", "8h", 0, 0.334, 0], ["B", "16m", 0, 0.1617, 0.3293]], "relaxed_in": "r²SCAN", "starting_structure": "a measured one from the Crystallography Open Database"}, "values": {"unscreened_plasma_energy_of_free_electrons_eV": 2.62, "least_unscreened_plasma_energy_over_polarisations_eV": 2.31, "polarisation_of_plasmon_and_onset": "along a", "lowest_plasmon_eV": 13.57, "interband_onset_eV": null, "reflectance_percent": {"450 nm": 45, "550 nm": 47, "633 nm": 51, "650 nm": 51}, "permittivity_at_633_nm": {"ε1": 1.3, "ε2": 18}, "interband_ε2": {"0.5 eV": 42, "0.75 eV": 34, "1 eV": 28, "1.25 eV": 27, "1.5 eV": 25, "2 eV": 18, "3 eV": 12, "5 eV": 7.4}, "colour_CIELAB": {"L*": 75, "a*": 1, "b*": 3, "C*": 3}, "sunlight_absorbed_by_an_opaque_piece_percent": 47, "daylight_through_a_10_nm_film_percent": 28, "width_of_hyperbolic_range_eV": 0.0, "absorption_of_a_small_sphere_in_water_um2_per_um3": {"400 to 700 nm": 16, "700 to 1350 nm": 5.4}, "mean_interband_ε2_from_800_to_2500_nm": 30}, "ground_state": {"method": "r²SCAN", "program": "dft", "energy_above_hull_meV_per_atom": 0, "magnetic_order": "ferromagnetic"}, "notes_on_the_results": {"notes": ["The free electrons' plasma energy is 2.62 eV (2.9 along a, 2.6 along b and 2.3 along c). The plasmon is given for light polarised along a, where the crystal conducts best. That polarisation's ε₁ first rises through zero at 0.86 eV, but with an ε₂ of 30 that is too damped to count as a plasmon. The lowest zero that is sharp, or has little loss, is the plasmon at 13.57 eV.", "For light polarised along a, the ε₂ of the transitions between bands is already over 1 at 0.3 eV, the lowest energy that is looked at, so no onset is given. A clear window, in which it stays under 1 just above the plasmon, is looked for only where the plasmon lies under 5 eV.", "At 633 nm, depending on the polarisation, it reflects 50% along a, 47% along b and 56% along c, a contrast of 9 points.", "The absorption of a small sphere of it in water has no strong, clear peak between 0.5 and 5 eV, but rises to 49 μm² per μm³ by 5 eV. The sphere's plasmon needs ε₁ near −3.5 and a small ε₂.", "From 2.36 eV to 3.90 eV, ε₁ is negative for one polarisation and positive for another, and that is the widest of several such stretches. But to count as hyperbolic it has to be larger in size than ε₂ in both, and no such range is 0.05 eV wide. Within that stretch it comes nearest at 2.76 eV, where ε is 2.8 + 12i along a, 2.1 + 12i along b and −1.7 + 14i along c."]}, "run_times": {"this_property": ["r²SCAN single point with independent-particle optics (17 atoms, 480 k-points, 149 empty bands, spin-polarised): 87 min on 16 vCPUs (AMD EPYC)."]}}